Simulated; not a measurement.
{"formula": "SrFe5As3", "space_group": "Cmcm", "property": "orbital make-up of the electronic states", "method": {"name": "r²SCAN, with Löwdin's projections of the states", "program": "our DFT code", "known_error": "In our tests on 61 crystals, our DFT code and VASP agreed within 0.05 eV on a centre and 1 point on a share nine times in ten, but another choice of orbitals often changes a share by 10 to 60% of itself, and typically moves a centre by 0.1 eV, or by 0.3 for an early metal's d and 0.7 for a metal's p."}, "notes": ["Our DFT code projects the states on free atoms' orbitals, made orthogonal by Löwdin's method, and our own script averages over energy, so counts and shares are approximate.", "A shell's centre is the mean energy of the middle 80% of its filled states, over all its element's atoms, and its marks are the means around their 10% and 90% points. Its count includes its share of the bonds, so a formally empty shell has one too.", "Energies are from the Fermi level, and states are counted down to −12 eV, or −17 for As 4s and As 4p. A shell may have gaps between its marks, so its centre is a mean and needn't be a level. Weight in a distant band can pull a mark far out, and the centre too.", "Densities of states are of both spins, and are converged to about 5%, except beside narrow peaks and in dips. Those at the Fermi level are averaged over about 0.1 eV, so beside a steep edge they take in its tail.", "The rest of the states lies in shells that aren't named, such as most elements' outer s, or in no orbital, as between the atoms. Most metals' empty p shells aren't projected on, so their neighbours' counts and shares take in part of that weight.", "The empty d shell of Sr is projected on for the shares, and not for the counts.", "The d shell of Sr is wide enough to take in part of the neighbours' states, so its weight at the Fermi level can be too high.", "The remaining notes are on the crystal's structure and ground state.", "r²SCAN puts the magnetic metals Cr, Fe and Co too low in energy beside many of their compounds, so one that has been made can seem unstable, most of all where that element is among its competing phases.", "r²SCAN can give a metal moments that are too large, or that the real one lacks, and can choose the wrong order."], "values": {"filled_shells": {"Fe 3d": {"electrons_per_atom": 6.7, "centre_eV": -3.06, "lower_mark_eV": -5.1, "upper_mark_eV": -1.0}, "As 4s": {"electrons_per_atom": 1.7, "centre_eV": -12.16, "lower_mark_eV": -13.0, "upper_mark_eV": -8.1}, "As 4p": {"electrons_per_atom": 4.3, "centre_eV": -4.24, "lower_mark_eV": -6.4, "upper_mark_eV": -1.3}}, "states_at_the_fermi_level_per_eV_per_atom": 0.3, "mean_states_per_eV_per_atom_in_ranges_from_the_fermi_level": {"−1.5 to 0 eV": 0.63, "−0.3 to 0 eV": 0.28, "0 to 0.3 eV": 0.47, "0 to 1.5 eV": 0.85}, "shares_at_the_fermi_level_percent": {"Fe 3d": 67, "As 4p": 14, "Sr 4d": 9, "As 4s": 1, "the rest": 10}, "states_at_the_fermi_level_per_eV_per_atom_of_its_element": {"Sr 4d": 0.23, "Fe 3d": 0.36, "As 4s": 0.01, "As 4p": 0.12}}, "structure": {"cell": {"a": 3.76, "b": 12.524, "c": 12.72}, "sites": [["Sr", "4c", 0, 0.1618, 0.25], ["Fe", "4a", 0, 0, 0], ["Fe", "8f", 0, 0.1832, 0.5658], ["Fe", "8f", 0, 0.4368, 0.1343], ["As", "4c", 0, 0.8811, 0.25], ["As", "8f", 0, 0.3759, 0.5576]], "relaxed_in": "r²SCAN", "starting_structure": "a calculated one from the Open Quantum Materials Database"}, "ground_state": {"method": "r²SCAN", "program": "our DFT code", "energy_above_hull_meV_per_atom": 62, "magnetic_order": "antiferromagnetic"}, "notes_on_the_results": {"notes": ["Within 1.5 eV of the Fermi level the density of states, per eV and atom and averaged over about 0.1 eV, is highest (1.29) at +1.25 eV. Within 1.5 eV of the Fermi level it is lowest (0.26) at −0.10 eV."]}, "run_times": {"this_property": ["Our DFT code, r²SCAN single point with density of states, 2 runs (36 atoms, 90 k-points, 648-point k-mesh for the density of states, spin-polarised): 4.9 to 7.2 min each on 16 vCPUs (Intel Xeon).", "Of these, the runs added for the analysis of the shells (methods run: r²SCAN) used 1.9 vCPU-hours.", "Of these, the runs added for the analysis of the Fermi level (methods run: r²SCAN) used 79 vCPU-minutes.", "A calculation may also rest on runs that weren't added for it."]}}